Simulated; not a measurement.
{"subject": "A step of wet etching: the Si–O bond of SiF₃–OAl(OH)₂(H₂O), attacked in water by HF, with 3 further water molecules", "context": "The cluster is a free molecule that stands for one site of a silicate of Al, with no lattice to hold it. A metal starts with at most four neighbours here, fewer than it has in many solids, and so may react far more easily than its film. Its levels include its uptake of water, which is taken to be fast, so they aren't like for like with a nonmetal's. It can take up only the case's own few waters, which it shares with any second metal, so it may still have too few. The etchant is met in dilute HF. Clusters and etchants are crossed systematically, so this needn't be a workable etch, and one step's rate isn't a film's etch rate.", "cluster_smiles": "[OH][Al]([OH])(<-[OH2])[O:2][Si:1](F)(F)F", "etchant_smiles": "[FH:3]", "numbered_atoms": "1 is the centre, 2 leaves it, and 3 or an atom like it attacks. Protons on N, O, S and halogens are free to move, so the names are of the starting forms.", "total_charge": 0, "method": {"search": "A learned potential (OrbMol-v2), with a correction for the solvent that we fitted to DFT, searched at random for the complexes, intermediates and saddles, with protons passing directly or by way of the other molecules. It kept only paths on which the named etchant breaks the named bond, though a water may bind the centre too, and which leave the cluster's other bonds whole. So an attack by another of the molecules, on another bond or on a capping group may be faster. It also left out structures with a further bridge to a metal, which can be much lower. Most of that search ran on a quicker network that we taught to copy the potential, which then refined the lowest. A second search tried more of the waters on each metal, and other ways of sharing them and their protons, at the minima and saddles of the likelier paths, and a third did so again at those that then seemed to decide the barrier. DFT converged those that seemed clearly lower, and ωB97M-V chose among them. B3LYP-D4 binds each of a metal's ligands about 10 kJ/mol more weakly than ωB97M-V. That, and its liking for H₃O⁺, were then allowed for in choosing those forms, the paths and the side wells. All structures are closed shells, so no path by way of radicals, or of the solid's own electrons and holes, was searched.", "structures_and_vibrations": "B3LYP-D4 in PySCF, in a C-PCM continuum of water with SMD's radii (but at least 2 Å for metals), then converged the lowest candidates, followed each saddle downhill to both its ends by relaxations in short steps, and gave the vibrations, by differences of its forces. Its basis is def2-SVP on H to F, and def2-TZVP on heavier atoms without the main groups' f functions, with diffuse functions on N, chalcogens and halogens. Every structure, vibration and energy here is from DFT or beyond. ", "energies": "Final energies are single points by PySCF, in the def2-TZVPD basis with density fitting, in SMD's continuum of water at 25 °C, with SMD18's radii for Br and I and at least 2 Å for each metal. Elements past Kr have def2's scalar-relativistic core potentials, and there is no other relativity, no spin–orbit coupling and no counterpoise correction. The second continuum is C-PCM, with 1.2 times the van der Waals radii (1.32 Å for H, and at least 2.4 Å for metals) and no surface tensions. The values in a vacuum are on the same structures. There most ions with two or more negative charges don't bind their last electrons, which only the basis holds in. CCSD(T) is a composite estimate of its basis limit in a vacuum, with ωB97M-V's solvation energy added: Hartree–Fock in quadruple zeta, MP2's correlation extrapolated from triple and quadruple zeta (both by PySCF), and Psi4's DLPNO-CCSD(T) less its local MP2 in triple zeta, with its normal cut-offs, but for a tight one on pairs and looser ones on triples. The bases are jun-cc-pV(n+d)Z for H, B to F and Al to Cl, cc-pwCVnZ for the d block, and aug-cc-pwCVnZ less its highest diffuse shell for the heavier p block, with core potentials from Cu on. The d block's outer cores and the heavier p block's d shells are correlated, and other cores are frozen. On 14 small reactions of ours, the local approximation was 0.014 eV (0.6% of their mean size) from canonical CCSD(T) on average, and at most 0.04 eV (3%), and bound every complex a little too weakly.", "charges_and_bond_orders": "Charges, Wiberg's bond orders (both in intrinsic atomic orbitals) and frontier levels are ωB97M-V's in SMD. Atoms are numbered by their lines in that point's own structure, and angles are in degrees.", "free_energies": "A free energy adds to each method's energy the zero-point and thermal terms of a rigid rotor and harmonic oscillator, with Grimme's free-rotor entropy for soft modes, at 1 mol/L. Each state is the lowest arrangement that was found for it, with no symmetry number or entropy of conformers, so values are for one bond. Changes of conformer and of hydrogen bonds, the moves of protons away from an intermediate's centre or within the reactants' and products' complexes, and a metal's uptake of water are all taken to be fast.", "barriers_and_rates": "The barrier is the largest rise in free energy along the path, from the separate reactants, their complex, or any intermediate that is reached before that rise's top. B3LYP-D4, with estimated thermal terms, judges which minima off the path are so reached. But where such a minimum seemed deep enough to raise the barrier, and its way in lay within about 30 kJ/mol of that top, ωB97M-V at 25 °C settles it for all methods. Every method's barrier is along the path that is lowest by ωB97M-V, which needn't be its own lowest. Rates are Eyring's, with no tunnelling or recrossing. The continuum is that of pure water at 25 °C at every temperature, which is a rough stand-in for a hot or concentrated bath, and its own entropy is counted in the energy. Bringing molecules together costs a gas's entropy here, so a barrier from the separate reactants probably grows too fast with temperature, by roughly 15 kJ/mol in 100 K, and these rates give no reliable activation energy."}, "known_errors": "These calculations missed their check against measurements, in every method. On 31 measured rates of molecules in water, ωB97M-V's barriers are 13 kJ/mol (17%) off on average, which is over a hundredfold in rate. It orders 49 of 53 clearly different pairs of molecules' rates rightly, but its differences are about as far off as the measured ones are large. Against 19 etch rates of Si, Ge and their compounds, each taken as one site's barrier, it's 27 kJ/mol (30%) off, and orders only 16 of 21 clear pairs rightly, so it doesn't predict selectivities. Its 22 activation energies are 30 kJ/mol (51%) too low on average. No molecule tested an oxidation, fluoride's attack on Si, or any bond of Si or Ge but Si–O, and nothing tested HfO₂, ZrO₂, a low-k film or any III–V compound but AlN. For Si–O bonds, ωB97M-V's barriers are 13 kJ/mol (19%) too high on average for four methylsiloxanes with H₃O⁺ and OH⁻, but 30 (30%) too low against six etch rates of silica. In our own tests, three new searches in place of the one, with an earlier and less thorough way of following them up, moved 102 barriers by 4 kJ/mol (6%) on average, 13 of them by over 10, and by at most 26. Converging and vibrating the structures again in a triple-zeta basis on every atom moved 21 smaller cases' barriers by 1.2 kJ/mol (1.4%) on average, and by at most 4. The forces leave out the grid's response. Adding it, on a finer grid, moved 34 structures' free energies by 0.3 kJ/mol on average (0.4% of a typical barrier), and by at most 3.", "separate_reactants": {"about": "The zero of every level is the cluster alone at 1 mol/L, and the etchant together with its waters at 1 mol/L, each in the continuum. Its metal has taken up no more water there, so the other levels include any that it then binds.", "cluster": {"centre": "Si6", "centre's_charge": 2.13, "centre's_neighbours": [{"atoms": "Si6–O5", "group": "O(Al), which leaves", "length_ang": 1.558, "bond_order": 0.89, "charge": -1.06, "hydrogen_bonds_accepted": 0}, {"atoms": "Si6–F7", "group": "F", "length_ang": 1.594, "bond_order": 0.65, "charge": -0.57, "hydrogen_bonds_accepted": 0, "angle_from_the_leaving_atom": 113}, {"atoms": "Si6–F8", "group": "F", "length_ang": 1.595, "bond_order": 0.64, "charge": -0.57, "hydrogen_bonds_accepted": 0, "angle_from_the_leaving_atom": 114}, {"atoms": "Si6–F9", "group": "F", "length_ang": 1.594, "bond_order": 0.65, "charge": -0.57, "hydrogen_bonds_accepted": 0, "angle_from_the_leaving_atom": 113}], "highest_filled_eV": -11.06, "lowest_empty_eV": 0.412, "imaginary_modes_counted_as_real_per_cm": ["29i"]}, "etchant_with_its_waters": {"molecules": "HF + 3 H₂O", "highest_filled_eV": -11.694}}, "mechanism": "associative: the centre takes a new group, and the bond breaks afterwards", "lowest_path_found": [{"point": "the reactants' complex", "molecules": "AlSiH₄O₄F₃ + HF + 3 H₂O", "free_energy_at_25_C_kJ_per_mol": {"ωB97M-V": -14.4, "PBE0-D3(BJ)": -24.4, "r²SCAN-D4": -25.6, "LC-ωPBE-D3(BJ)": -17.0, "ωB97M-V in C-PCM": -22.0}, "energy_without_thermal_terms_by_ωB97M-V_kJ_per_mol": -70.4, "centre": "Si6", "centre's_charge": 2.12, "centre's_neighbours": [{"atoms": "Si6–O5", "group": "O(Al), which leaves", "length_ang": 1.56, "bond_order": 0.88, "charge": -1.06, "hydrogen_bonds_accepted": 0}, {"atoms": "Si6–F7", "group": "F", "length_ang": 1.594, "bond_order": 0.64, "charge": -0.57, "hydrogen_bonds_accepted": 0, "angle_from_the_leaving_atom": 114}, {"atoms": "Si6–F8", "group": "F", "length_ang": 1.594, "bond_order": 0.64, "charge": -0.57, "hydrogen_bonds_accepted": 0, "angle_from_the_leaving_atom": 114}, {"atoms": "Si6–F9", "group": "F", "length_ang": 1.593, "bond_order": 0.65, "charge": -0.57, "hydrogen_bonds_accepted": 0, "angle_from_the_leaving_atom": 113}], "imaginary_modes_counted_as_real_per_cm": ["4i"]}, {"point": "saddle 1", "what": "Between the two ends of its descents, Si6–F10 forms.", "unstable_mode_per_cm": "174i", "that_mode_mostly_changes": ["Si6–F10"], "free_energy_at_25_C_kJ_per_mol": {"ωB97M-V": -4.0, "PBE0-D3(BJ)": 12.0, "r²SCAN-D4": -6.1, "LC-ωPBE-D3(BJ)": 2.2, "ωB97M-V in C-PCM": -4.8}, "energy_without_thermal_terms_by_ωB97M-V_kJ_per_mol": -80.3, "centre": "Si6", "centre's_charge": 2.04, "centre's_neighbours": [{"atoms": "Si6–O5", "group": "O(Al), which leaves", "length_ang": 1.569, "bond_order": 0.89, "charge": -1.06, "hydrogen_bonds_accepted": 0}, {"atoms": "Si6–F7", "group": "F", "length_ang": 1.642, "bond_order": 0.58, "charge": -0.62, "hydrogen_bonds_accepted": 0, "angle_from_the_leaving_atom": 104}, {"atoms": "Si6–F8", "group": "F", "length_ang": 1.61, "bond_order": 0.62, "charge": -0.59, "hydrogen_bonds_accepted": 0, "angle_from_the_leaving_atom": 120}, {"atoms": "Si6–F9", "group": "F", "length_ang": 1.609, "bond_order": 0.62, "charge": -0.58, "hydrogen_bonds_accepted": 0, "angle_from_the_leaving_atom": 120}, {"atoms": "Si6–F10", "group": "F", "length_ang": 2.266, "bond_order": 0.2, "charge": -0.65, "hydrogen_bonds_accepted": 2, "angle_from_the_leaving_atom": 86}]}, {"point": "intermediate 1", "what": "an adduct", "molecules": "AlSiH₉O₆F₄ + H₂O", "free_energy_at_25_C_kJ_per_mol": {"ωB97M-V": -28.9, "PBE0-D3(BJ)": -11.1, "r²SCAN-D4": -26.8, "LC-ωPBE-D3(BJ)": -23.2, "ωB97M-V in C-PCM": -30.1}, "energy_without_thermal_terms_by_ωB97M-V_kJ_per_mol": -103.9, "centre": "Si6", "centre's_charge": 2.02, "centre's_neighbours": [{"atoms": "Si6–O5", "group": "O(Al), which leaves", "length_ang": 1.595, "bond_order": 0.82, "charge": -1.09, "hydrogen_bonds_accepted": 0}, {"atoms": "Si6–F7", "group": "F", "length_ang": 1.755, "bond_order": 0.46, "charge": -0.62, "hydrogen_bonds_accepted": 1, "angle_from_the_leaving_atom": 94}, {"atoms": "Si6–F8", "group": "F", "length_ang": 1.641, "bond_order": 0.58, "charge": -0.61, "hydrogen_bonds_accepted": 0, "angle_from_the_leaving_atom": 122}, {"atoms": "Si6–F9", "group": "F", "length_ang": 1.733, "bond_order": 0.48, "charge": -0.62, "hydrogen_bonds_accepted": 1, "angle_from_the_leaving_atom": 94}, {"atoms": "Si6–F10", "group": "F", "length_ang": 1.639, "bond_order": 0.59, "charge": -0.61, "hydrogen_bonds_accepted": 0, "angle_from_the_leaving_atom": 122}]}, {"point": "saddle 2", "what": "Between the two ends of its descents, H17 moves from O12 to O5.", "unstable_mode_per_cm": "495i", "that_mode_mostly_changes": ["O12–H17", "O5–H17"], "free_energy_at_25_C_kJ_per_mol": {"ωB97M-V": -6.7, "PBE0-D3(BJ)": -8.9, "r²SCAN-D4": -19.4, "LC-ωPBE-D3(BJ)": -7.9, "ωB97M-V in C-PCM": -3.7}, "energy_without_thermal_terms_by_ωB97M-V_kJ_per_mol": -64.0, "centre": "Si6", "centre's_charge": 2.06, "centre's_neighbours": [{"atoms": "Si6–O5", "group": "OH(Al), which leaves", "length_ang": 1.678, "bond_order": 0.64, "charge": -0.95, "hydrogen_bonds_accepted": 0}, {"atoms": "Si6–F7", "group": "F", "length_ang": 1.674, "bond_order": 0.54, "charge": -0.63, "hydrogen_bonds_accepted": 0, "angle_from_the_leaving_atom": 91}, {"atoms": "Si6–F8", "group": "F", "length_ang": 1.629, "bond_order": 0.61, "charge": -0.59, "hydrogen_bonds_accepted": 0, "angle_from_the_leaving_atom": 122}, {"atoms": "Si6–F9", "group": "F", "length_ang": 1.694, "bond_order": 0.51, "charge": -0.61, "hydrogen_bonds_accepted": 0, "angle_from_the_leaving_atom": 90}, {"atoms": "Si6–F10", "group": "F", "length_ang": 1.645, "bond_order": 0.58, "charge": -0.58, "hydrogen_bonds_accepted": 1, "angle_from_the_leaving_atom": 119}], "other_changing_bonds": [{"atoms": "O5–H17", "length_ang": 1.188, "bond_order": 0.42}, {"atoms": "O12–H17", "length_ang": 1.234, "bond_order": 0.39}]}, {"point": "intermediate 2", "what": "an adduct", "molecules": "AlSiH₅O₄F₄ + 3 H₂O", "free_energy_at_25_C_kJ_per_mol": {"ωB97M-V": -10.7, "PBE0-D3(BJ)": -11.6, "r²SCAN-D4": -20.2, "LC-ωPBE-D3(BJ)": -10.2, "ωB97M-V in C-PCM": -10.8}, "energy_without_thermal_terms_by_ωB97M-V_kJ_per_mol": -78.3, "centre": "Si6", "centre's_charge": 2.08, "centre's_neighbours": [{"atoms": "Si6–O5", "group": "OH(Al), which leaves", "length_ang": 1.701, "bond_order": 0.59, "charge": -0.89, "hydrogen_bonds_accepted": 0}, {"atoms": "Si6–F7", "group": "F", "length_ang": 1.694, "bond_order": 0.5, "charge": -0.6, "hydrogen_bonds_accepted": 0, "angle_from_the_leaving_atom": 87}, {"atoms": "Si6–F8", "group": "F", "length_ang": 1.626, "bond_order": 0.61, "charge": -0.59, "hydrogen_bonds_accepted": 0, "angle_from_the_leaving_atom": 122}, {"atoms": "Si6–F9", "group": "F", "length_ang": 1.668, "bond_order": 0.55, "charge": -0.63, "hydrogen_bonds_accepted": 0, "angle_from_the_leaving_atom": 90}, {"atoms": "Si6–F10", "group": "F", "length_ang": 1.624, "bond_order": 0.61, "charge": -0.59, "hydrogen_bonds_accepted": 0, "angle_from_the_leaving_atom": 121}]}, {"point": "saddle 3", "what": "Between the two ends of its descents, Si6–O11 forms.", "unstable_mode_per_cm": "86i", "that_mode_mostly_changes": ["Si6–O11"], "free_energy_at_25_C_kJ_per_mol": {"ωB97M-V": 10.1, "PBE0-D3(BJ)": 21.1, "r²SCAN-D4": 7.2, "LC-ωPBE-D3(BJ)": 16.4, "ωB97M-V in C-PCM": 10.6}, "energy_without_thermal_terms_by_ωB97M-V_kJ_per_mol": -72.1, "centre": "Si6", "centre's_charge": 2.07, "centre's_neighbours": [{"atoms": "Si6–O5", "group": "OH(Al), which leaves", "length_ang": 1.746, "bond_order": 0.55, "charge": -0.83, "hydrogen_bonds_accepted": 0}, {"atoms": "Si6–F7", "group": "F", "length_ang": 1.673, "bond_order": 0.52, "charge": -0.59, "hydrogen_bonds_accepted": 1, "angle_from_the_leaving_atom": 88}, {"atoms": "Si6–F8", "group": "F", "length_ang": 1.633, "bond_order": 0.61, "charge": -0.6, "hydrogen_bonds_accepted": 0, "angle_from_the_leaving_atom": 144}, {"atoms": "Si6–F9", "group": "F", "length_ang": 1.667, "bond_order": 0.55, "charge": -0.62, "hydrogen_bonds_accepted": 0, "angle_from_the_leaving_atom": 87}, {"atoms": "Si6–F10", "group": "F", "length_ang": 1.619, "bond_order": 0.61, "charge": -0.6, "hydrogen_bonds_accepted": 0, "angle_from_the_leaving_atom": 108}, {"atoms": "Si6–O11", "group": "OH₂", "length_ang": 3.093, "bond_order": 0.04, "charge": -0.76, "hydrogen_bonds_accepted": 1, "angle_from_the_leaving_atom": 73}]}, {"point": "intermediate 3", "what": "an adduct", "molecules": "AlSiH₉O₆F₄ + H₂O", "free_energy_at_25_C_kJ_per_mol": {"ωB97M-V": -26.6, "PBE0-D3(BJ)": -12.9, "r²SCAN-D4": -28.1, "LC-ωPBE-D3(BJ)": -23.6, "ωB97M-V in C-PCM": -28.0}, "energy_without_thermal_terms_by_ωB97M-V_kJ_per_mol": -111.3, "centre": "Si6", "centre's_charge": 2.0, "centre's_neighbours": [{"atoms": "Si6–O5", "group": "OH(Al), which leaves", "length_ang": 1.801, "bond_order": 0.48, "charge": -0.85, "hydrogen_bonds_accepted": 0}, {"atoms": "Si6–F7", "group": "F", "length_ang": 1.676, "bond_order": 0.54, "charge": -0.64, "hydrogen_bonds_accepted": 0, "angle_from_the_leaving_atom": 173}, {"atoms": "Si6–F8", "group": "F", "length_ang": 1.675, "bond_order": 0.54, "charge": -0.64, "hydrogen_bonds_accepted": 0, "angle_from_the_leaving_atom": 92}, {"atoms": "Si6–F9", "group": "F", "length_ang": 1.681, "bond_order": 0.52, "charge": -0.64, "hydrogen_bonds_accepted": 0, "angle_from_the_leaving_atom": 89}, {"atoms": "Si6–F10", "group": "F", "length_ang": 1.722, "bond_order": 0.47, "charge": -0.61, "hydrogen_bonds_accepted": 1, "angle_from_the_leaving_atom": 88}, {"atoms": "Si6–O11", "group": "OH₂", "length_ang": 1.882, "bond_order": 0.41, "charge": -0.71, "hydrogen_bonds_accepted": 0, "angle_from_the_leaving_atom": 86}]}, {"point": "saddle 4", "what": "Between the two ends of its descents, H18 moves from O11 to O1.", "unstable_mode_per_cm": "576i", "that_mode_mostly_changes": ["O11–H18", "O1–H18"], "free_energy_at_25_C_kJ_per_mol": {"ωB97M-V": -27.6, "PBE0-D3(BJ)": -17.5, "r²SCAN-D4": -34.9, "LC-ωPBE-D3(BJ)": -27.0, "ωB97M-V in C-PCM": -25.4}, "energy_without_thermal_terms_by_ωB97M-V_kJ_per_mol": -106.3, "note": "By ωB97M-V, with the thermal terms, it lies under a neighbouring minimum, and so is no barrier from that side.", "centre": "Si6", "centre's_charge": 1.98, "centre's_neighbours": [{"atoms": "Si6–O5", "group": "OH(Al), which leaves", "length_ang": 1.85, "bond_order": 0.43, "charge": -0.85, "hydrogen_bonds_accepted": 0}, {"atoms": "Si6–F7", "group": "F", "length_ang": 1.675, "bond_order": 0.54, "charge": -0.64, "hydrogen_bonds_accepted": 0, "angle_from_the_leaving_atom": 178}, {"atoms": "Si6–F8", "group": "F", "length_ang": 1.722, "bond_order": 0.47, "charge": -0.61, "hydrogen_bonds_accepted": 1, "angle_from_the_leaving_atom": 88}, {"atoms": "Si6–F9", "group": "F", "length_ang": 1.679, "bond_order": 0.54, "charge": -0.64, "hydrogen_bonds_accepted": 0, "angle_from_the_leaving_atom": 89}, {"atoms": "Si6–F10", "group": "F", "length_ang": 1.707, "bond_order": 0.49, "charge": -0.61, "hydrogen_bonds_accepted": 1, "angle_from_the_leaving_atom": 88}, {"atoms": "Si6–O11", "group": "OH", "length_ang": 1.804, "bond_order": 0.49, "charge": -0.79, "hydrogen_bonds_accepted": 1, "angle_from_the_leaving_atom": 88}], "other_changing_bonds": [{"atoms": "O1–H18", "length_ang": 1.193, "bond_order": 0.42}, {"atoms": "O11–H18", "length_ang": 1.222, "bond_order": 0.4}]}, {"point": "intermediate 4", "what": "an adduct", "molecules": "AlSiH₁₁O₇F₄", "free_energy_at_25_C_kJ_per_mol": {"ωB97M-V": -33.5, "PBE0-D3(BJ)": -12.7, "r²SCAN-D4": -32.0, "LC-ωPBE-D3(BJ)": -30.2, "ωB97M-V in C-PCM": -29.8}, "energy_without_thermal_terms_by_ωB97M-V_kJ_per_mol": -119.7, "centre": "Si6", "centre's_charge": 1.97, "centre's_neighbours": [{"atoms": "Si6–O5", "group": "OH(Al), which leaves", "length_ang": 1.856, "bond_order": 0.44, "charge": -0.85, "hydrogen_bonds_accepted": 0}, {"atoms": "Si6–F7", "group": "F", "length_ang": 1.7, "bond_order": 0.51, "charge": -0.65, "hydrogen_bonds_accepted": 0, "angle_from_the_leaving_atom": 87}, {"atoms": "Si6–F8", "group": "F", "length_ang": 1.692, "bond_order": 0.52, "charge": -0.65, "hydrogen_bonds_accepted": 0, "angle_from_the_leaving_atom": 177}, {"atoms": "Si6–F9", "group": "F", "length_ang": 1.735, "bond_order": 0.46, "charge": -0.61, "hydrogen_bonds_accepted": 1, "angle_from_the_leaving_atom": 88}, {"atoms": "Si6–F10", "group": "F", "length_ang": 1.699, "bond_order": 0.51, "charge": -0.65, "hydrogen_bonds_accepted": 0, "angle_from_the_leaving_atom": 90}, {"atoms": "Si6–O11", "group": "OH", "length_ang": 1.762, "bond_order": 0.54, "charge": -0.87, "hydrogen_bonds_accepted": 1, "angle_from_the_leaving_atom": 90}]}, {"point": "saddle 5", "what": "Between the two ends of its descents, Si6–O5 breaks.", "unstable_mode_per_cm": "87i", "that_mode_mostly_changes": ["O5–Si6"], "free_energy_at_25_C_kJ_per_mol": {"ωB97M-V": 4.0, "PBE0-D3(BJ)": 25.9, "r²SCAN-D4": 6.5, "LC-ωPBE-D3(BJ)": 13.6, "ωB97M-V in C-PCM": 6.9}, "energy_without_thermal_terms_by_ωB97M-V_kJ_per_mol": -77.7, "centre": "Si6", "centre's_charge": 2.03, "centre's_neighbours": [{"atoms": "Si6–O5", "group": "OH(Al), which leaves", "length_ang": 2.88, "bond_order": 0.07, "charge": -0.98, "hydrogen_bonds_accepted": 0}, {"atoms": "Si6–F7", "group": "F", "length_ang": 1.651, "bond_order": 0.58, "charge": -0.61, "hydrogen_bonds_accepted": 0, "angle_from_the_leaving_atom": 70}, {"atoms": "Si6–F8", "group": "F", "length_ang": 1.631, "bond_order": 0.59, "charge": -0.61, "hydrogen_bonds_accepted": 0, "angle_from_the_leaving_atom": 174}, {"atoms": "Si6–F9", "group": "F", "length_ang": 1.703, "bond_order": 0.49, "charge": -0.6, "hydrogen_bonds_accepted": 1, "angle_from_the_leaving_atom": 83}, {"atoms": "Si6–F10", "group": "F", "length_ang": 1.68, "bond_order": 0.54, "charge": -0.64, "hydrogen_bonds_accepted": 0, "angle_from_the_leaving_atom": 87}, {"atoms": "Si6–O11", "group": "OH", "length_ang": 1.691, "bond_order": 0.65, "charge": -0.87, "hydrogen_bonds_accepted": 1, "angle_from_the_leaving_atom": 77}]}, {"point": "the products' complex", "molecules": "AlH₈O₅⁺ + SiHOF₄⁻ + H₂O", "free_energy_at_25_C_kJ_per_mol": {"ωB97M-V": -16.5, "PBE0-D3(BJ)": -5.7, "r²SCAN-D4": -16.5, "LC-ωPBE-D3(BJ)": -11.5, "ωB97M-V in C-PCM": -10.2}, "energy_without_thermal_terms_by_ωB97M-V_kJ_per_mol": -92.4, "centre": "Si6", "centre's_charge": 2.06, "centre's_neighbours": [{"atoms": "Si6–O5", "group": "OH(Al), which leaves", "length_ang": 4.35, "bond_order": 0, "charge": -1.0, "hydrogen_bonds_accepted": 0}, {"atoms": "Si6–F7", "group": "F", "length_ang": 1.629, "bond_order": 0.6, "charge": -0.6, "hydrogen_bonds_accepted": 0}, {"atoms": "Si6–F8", "group": "F", "length_ang": 1.716, "bond_order": 0.48, "charge": -0.6, "hydrogen_bonds_accepted": 1}, {"atoms": "Si6–F9", "group": "F", "length_ang": 1.631, "bond_order": 0.6, "charge": -0.6, "hydrogen_bonds_accepted": 0}, {"atoms": "Si6–F10", "group": "F", "length_ang": 1.682, "bond_order": 0.54, "charge": -0.64, "hydrogen_bonds_accepted": 0}, {"atoms": "Si6–O11", "group": "OH", "length_ang": 1.668, "bond_order": 0.68, "charge": -0.87, "hydrogen_bonds_accepted": 1}]}], "barrier": {"at_25_C_kJ_per_mol": {"ωB97M-V": 39.0, "PBE0-D3(BJ)": 50.2, "r²SCAN-D4": 38.5, "LC-ωPBE-D3(BJ)": 43.8, "ωB97M-V in C-PCM": 40.7}, "range_over_the_methods_kJ_per_mol": 11.7, "that_range_as_percent_of_ωB97M-V's_barrier": 30, "by_ωB97M-V_it_runs": "from intermediate 1 to saddle 3", "its_parts_by_ωB97M-V_kJ_per_mol": {"energy_in_a_vacuum": -15.3, "the_continuum": 47.2, "zero_point_energy": 1.9, "thermal_enthalpy": -4.8, "minus_T_times_entropy": 10.0}, "the_same_rise_by_the_structures'_B3LYP-D4_kJ_per_mol": 40.2}, "rates": [{"celsius": 25, "barrier_by_ωB97M-V_kJ_per_mol": 39.0, "log10_of_the_rate_per_second_with_1_mol_per_L_of_etchant": {"ωB97M-V": 6.0, "PBE0-D3(BJ)": 4.0, "r²SCAN-D4": 6.0, "LC-ωPBE-D3(BJ)": 5.1, "ωB97M-V in C-PCM": 5.7}}, {"celsius": 80, "barrier_by_ωB97M-V_kJ_per_mol": 40.9, "log10_of_the_rate_per_second_with_1_mol_per_L_of_etchant": {"ωB97M-V": 6.8, "PBE0-D3(BJ)": 5.1, "r²SCAN-D4": 7.2, "LC-ωPBE-D3(BJ)": 6.4, "ωB97M-V in C-PCM": 6.6}}], "net_reaction": {"about": "That bond's reaction with the neutral reagent, between separate molecules in the continuum with no explicit water, each at 1 mol/L but for water, which is pure. Against eight measured equilibria, ωB97M-V's net reactions are 28 kJ/mol (109%) too favourable for the four in which HF replaces a borate's OH, and 6 (47%) off on average for the rest. Against the NBS tables (Wagman et al., J. Phys. Chem. Ref. Data 11, Suppl. 2, 1982), ωB97M-V in SMD hydrates a lone HF 14 kJ/mol (43%) too weakly, and a water 4 kJ/mol (16%) too strongly, which by itself makes the side with HF too high.", "smiles": "F + [OH][Al]([OH])(<-[OH2])[O][Si](F)(F)F >> F[Si](F)(F)F + [OH][Al]([OH])([OH])<-[OH2]", "free_energy_at_25_C_kJ_per_mol": {"ωB97M-V": 15.4, "PBE0-D3(BJ)": 17.3, "r²SCAN-D4": 12.5, "LC-ωPBE-D3(BJ)": 19.8, "CCSD(T)": 14.5, "ωB97M-V in C-PCM": 19.0}, "energy_without_thermal_terms_by_ωB97M-V_kJ_per_mol": 29.6}, "other_saddles_or_held_points": {"about": "These are the structures' own B3LYP-D4 energies, with no thermal terms, above the reactants' complex. None is on the paths above.", "list": [{"between": ["intermediate 1", "an adduct"], "is_a_saddle": true, "energy_kJ_per_mol": 29.1, "changing_bonds_ang": ["Si–O 2.91"]}, {"between": ["the products' complex", "intermediate 3"], "is_a_saddle": true, "energy_kJ_per_mol": 30.7, "changing_bonds_ang": ["O–H 1.03", "O–Si 2.78", "O–H 1.51"]}, {"between": ["intermediate 4", "intermediate 2"], "is_a_saddle": true, "energy_kJ_per_mol": 44.2, "changing_bonds_ang": ["Si–O 3.03"]}, {"between": ["intermediate 3", "an adduct"], "is_a_saddle": true, "energy_kJ_per_mol": 45.2, "changing_bonds_ang": ["O–H 1.27", "O–H 1.57", "O–H 1.17", "O–H 1.03"]}, {"between": ["intermediate 3", "intermediate 1"], "is_a_saddle": true, "energy_kJ_per_mol": 54.4, "changing_bonds_ang": ["O–H 1.05", "Si–O 2.95", "O–H 1.47"]}]}, "starts_in_the_search": 9974, "series": ["SiF₃ bound to a metal through O, in which what changes is the group that leaves", "SiF₃–OAl(OH)₂(H₂O) with each etchant"], "structures_ang": {"the separate cluster": ["O 1.405 0.826 1.718", "Al -0.058 0.468 0.868", "O -1.600 0.454 1.650", "O -0.196 1.809 -0.448", "O 0.146 -1.024 -0.011", "Si 0.246 -2.004 -1.217", "F -0.971 -3.029 -1.301", "F 0.281 -1.276 -2.635", "F 1.555 -2.912 -1.174", "H 1.425 1.574 2.329", "H -1.845 1.190 2.227", "H -0.971 1.849 -1.036", "H 0.582 2.076 -0.970"], "the reactants' complex": ["O 0.372 0.148 -2.312", "Al 0.637 0.265 -0.602", "O -0.960 -0.126 0.167", "O 1.882 -0.807 0.064", "O 1.032 1.848 0.014", "Si 1.169 2.939 1.121", "F 2.182 2.549 2.288", "F -0.204 3.281 1.855", "F 1.702 4.326 0.548", "F 1.968 -0.946 2.450", "O -2.484 -1.927 -0.856", "O -1.457 -1.562 -3.321", "O -0.660 -0.217 2.750", "H 1.108 0.318 -2.916", "H -1.564 -0.869 -0.195", "H 1.959 -0.904 1.406", "H 1.995 -1.685 -0.330", "H -0.945 -0.161 1.181", "H -2.274 -2.825 -0.555", "H -2.181 -1.886 -1.804", "H -2.046 -1.069 -3.912", "H -0.779 -0.902 -3.015", "H 0.298 -0.434 2.793", "H -0.750 0.648 3.180"], "saddle 1": ["O -0.347 -0.839 -1.557", "Al 0.990 -0.174 -0.304", "O 2.336 -0.181 -1.488", "O -2.031 2.190 -0.900", "O -0.232 -0.208 1.021", "Si -1.609 -0.561 1.684", "F -1.228 -0.788 3.265", "F -2.277 -2.007 1.453", "F -2.710 0.585 1.938", "F -2.474 -0.317 -0.397", "O 0.536 1.697 -0.674", "O 1.419 -2.087 0.182", "O 2.317 0.458 1.042", "H -0.311 -0.523 -2.472", "H 2.102 -0.349 -2.409", "H -2.384 2.752 -0.193", "H -2.327 1.264 -0.681", "H 3.250 0.243 0.883", "H -0.439 1.947 -0.752", "H 0.990 2.076 -1.443", "H 1.282 -2.366 1.102", "H 2.298 -2.406 -0.078", "H 2.132 0.249 1.972", "H -1.282 -0.654 -1.193"], "intermediate 1": ["O -0.927 -1.556 -2.147", "Al -0.195 -0.712 -0.748", "O -0.253 -2.377 0.360", "O 1.646 -1.228 -1.305", "O 0.478 0.140 0.660", "Si 1.650 0.901 1.429", "F 2.934 0.093 0.546", "F 2.270 2.319 0.882", "F 0.564 1.822 2.416", "F 2.309 0.298 2.803", "O -1.986 -0.209 -0.161", "O -1.998 1.849 1.486", "O -0.028 0.980 -1.831", "H -0.597 1.037 -2.617", "H -0.938 -3.031 0.148", "H 2.306 -0.775 -0.723", "H -1.087 1.837 1.858", "H -0.341 -2.109 -2.678", "H -0.130 1.822 -1.356", "H -0.267 -2.254 1.324", "H -2.680 -0.118 -0.832", "H 1.907 -1.066 -2.226", "H -2.588 1.760 2.250", "H -2.048 0.578 0.463"], "saddle 2": ["O -1.539 -0.679 -1.886", "Al -0.647 -1.184 -0.474", "O -1.234 -2.707 0.101", "O 1.081 -1.221 -1.086", "O -0.580 0.144 0.746", "Si 0.097 0.096 2.281", "F -0.329 1.690 2.565", "F -0.757 -0.378 3.585", "F 0.562 -1.512 2.015", "F 1.683 0.491 2.462", "O 3.148 -0.392 0.168", "O -1.485 2.251 -0.028", "O -1.343 1.880 -2.599", "H -0.470 2.049 -2.985", "H -0.877 -3.020 0.943", "H 1.923 -0.912 -0.583", "H -1.017 1.189 0.390", "H -2.458 -0.966 -1.971", "H -1.384 0.894 -2.447", "H 2.855 -0.075 1.043", "H 3.776 -1.109 0.355", "H 1.340 -1.757 -1.853", "H -1.397 2.234 -1.038", "H -0.948 2.993 0.297"], "intermediate 2": ["O -1.389 -1.079 -1.313", "Al -0.220 -1.529 -0.102", "O -0.431 -3.143 0.465", "O 1.417 -1.251 -0.887", "O -0.366 -0.184 1.127", "Si 0.604 -0.036 2.516", "F 1.360 -1.471 2.024", "F 2.034 0.737 2.477", "F -0.190 1.374 2.924", "F 0.177 -0.732 3.921", "O 1.665 1.018 -1.976", "O -1.853 1.736 0.466", "O -1.013 1.433 -2.094", "H -1.225 0.467 -1.946", "H 0.131 -3.457 1.186", "H 2.230 -1.525 -0.431", "H -1.002 0.621 0.897", "H -1.629 -1.731 -1.985", "H -1.475 1.702 -2.902", "H 0.717 1.299 -2.073", "H 2.072 1.668 -1.382", "H 1.580 -0.318 -1.324", "H -1.619 1.842 -0.491", "H -1.577 2.557 0.903"], "saddle 3": ["O 1.517 0.874 1.031", "Al 1.367 -0.591 0.059", "O 2.520 -1.896 -0.138", "O 0.372 -1.546 1.428", "O -0.311 -0.547 -0.851", "Si -1.333 0.522 -1.779", "F -0.006 1.525 -1.956", "F -2.287 1.844 -1.691", "F -2.611 -0.417 -1.265", "F -1.336 -0.003 -3.311", "O -1.051 1.739 1.050", "O 2.223 0.245 -1.505", "O -1.820 -0.481 2.315", "H 2.101 1.563 0.688", "H 2.429 -2.673 0.428", "H -1.681 0.404 1.881", "H -0.845 -1.304 -0.549", "H -0.074 1.564 1.107", "H -2.587 -0.872 1.868", "H 0.872 -1.961 2.147", "H -1.186 2.644 1.367", "H -0.486 -1.167 1.820", "H 1.642 0.891 -1.957", "H 2.570 -0.355 -2.186"], "intermediate 3": ["O -2.064 1.052 1.260", "Al -0.460 -0.090 1.025", "O -0.331 -0.405 2.742", "O -1.250 -1.192 -0.130", "O 1.215 -0.964 0.725", "Si 2.235 -1.439 -0.681", "F 3.019 -1.899 -2.090", "F 3.620 -0.804 0.017", "F 2.487 -2.941 0.030", "F 1.855 0.084 -1.389", "O 0.656 -2.114 -1.450", "O 0.293 1.422 0.195", "O -1.738 2.959 -0.620", "H -2.238 1.752 0.582", "H -1.005 -0.022 3.318", "H -2.098 -0.947 -0.524", "H 1.543 -1.357 1.547", "H -2.908 0.620 1.466", "H -1.794 3.903 -0.398", "H -2.057 2.883 -1.534", "H 0.583 -1.979 -2.408", "H -0.224 -1.772 -0.998", "H 0.970 1.152 -0.473", "H -0.310 2.098 -0.214"], "saddle 4": ["O 0.787 1.547 0.684", "Al 0.566 0.926 -1.020", "O 0.971 1.841 -2.450", "O -1.257 1.511 -1.190", "O -0.088 -0.769 -0.684", "Si 0.061 -1.960 0.724", "F 0.220 -2.997 2.029", "F 1.744 -2.081 0.382", "F -0.268 -3.210 -0.348", "F -1.608 -1.747 1.010", "O 0.402 -0.549 1.797", "O 2.336 0.073 -0.951", "O -2.752 0.709 0.781", "H 0.162 2.224 0.986", "H 1.874 1.766 -2.785", "H -2.412 -0.203 0.918", "H -0.837 -1.024 -1.246", "H 0.611 0.561 1.331", "H -3.695 0.607 0.584", "H -1.899 1.260 -0.448", "H 1.057 -0.738 2.486", "H -1.440 2.422 -1.467", "H 3.107 0.603 -0.690", "H 2.356 -0.770 -0.435"], "intermediate 4": ["O -0.188 -0.890 1.627", "Al 0.739 0.483 0.686", "O 1.454 1.098 2.199", "O -0.771 1.728 0.703", "O -0.001 -0.215 -0.911", "Si -1.596 -0.930 -1.534", "F -1.408 0.089 -2.882", "F -3.064 -1.510 -2.144", "F -2.435 0.338 -0.698", "F -0.728 -2.161 -2.320", "O -1.729 -1.893 -0.064", "O 1.670 1.804 -0.495", "O 2.289 -0.691 0.325", "H -0.613 -0.650 2.465", "H 1.982 1.903 2.134", "H 2.142 -1.488 -0.213", "H -1.075 2.042 1.569", "H 0.474 0.141 -1.676", "H -1.481 -2.816 -0.219", "H -0.880 -1.375 1.024", "H 1.308 2.706 -0.496", "H 2.632 1.895 -0.387", "H -1.549 1.347 0.220", "H 2.830 -0.956 1.087"], "saddle 5": ["O 0.469 0.017 1.667", "Al 0.499 1.115 0.043", "O 2.509 1.068 0.048", "O 0.501 2.628 1.006", "O 0.509 -0.409 -0.908", "Si -1.276 -2.586 -0.302", "F -1.549 -2.053 -1.840", "F -2.400 -3.746 -0.070", "F -2.287 -1.327 0.242", "F -0.098 -3.619 -0.907", "O -0.407 -2.402 1.137", "O -1.480 1.187 -0.014", "O 0.596 2.208 -1.650", "H 0.059 0.395 2.460", "H 2.904 0.217 -0.203", "H -1.909 1.793 0.611", "H 1.243 3.232 0.878", "H 0.057 -0.405 -1.760", "H 0.374 -2.974 1.183", "H 0.104 -0.909 1.539", "H -1.905 0.304 0.093", "H 2.964 1.357 0.857", "H 0.201 3.095 -1.616", "H 0.321 1.814 -2.494"], "the products' complex": ["O 0.570 0.920 0.472", "Al -0.310 1.051 -1.186", "O -0.775 2.651 -1.737", "O -1.999 0.738 -0.267", "O -0.508 -0.480 -2.022", "Si -1.000 -2.213 1.938", "F -1.245 -2.480 3.526", "F -0.534 -0.604 2.314", "F 0.503 -2.482 1.364", "F -1.445 -3.795 1.579", "O -2.197 -1.581 0.962", "O 1.482 1.396 -1.984", "O 3.155 0.489 -0.047", "H 0.159 0.389 1.199", "H -1.690 2.923 -1.596", "H 3.488 -0.423 -0.036", "H 0.208 -0.742 -2.613", "H 1.548 0.739 0.468", "H 3.863 1.034 0.335", "H -2.117 -0.137 0.209", "H -2.737 -2.235 0.493", "H -2.335 1.431 0.322", "H 1.649 2.323 -2.222", "H 2.269 1.087 -1.472"]}, "run_times": ["search by a learned potential (OrbMol-v2) plus a model of solvation (24 atoms): 636 s on 32 vCPUs (Intel Xeon).", "convergence of saddles, with the descents to their ends, by B3LYP-D4 in C-PCM water, in PySCF, 18 runs (24 atoms): 413 to 1,353 s each on 8 vCPUs (AMD EPYC, Intel Xeon).", "relaxation of the lowest candidates by B3LYP-D4 in C-PCM water, in PySCF, 9 runs (24 atoms): 53 to 746 s each on 8 vCPUs (AMD EPYC, Intel Xeon).", "search by a learned potential (OrbMol-v2) plus a model of solvation, 5 runs (11 to 24 atoms): 125 to 2,157 s each on 16 vCPUs (AMD EPYC, Intel Xeon).", "vibrations by B3LYP-D4 in C-PCM water, in PySCF, 16 runs (13 to 24 atoms): 168 to 1,396 s each on 16 vCPUs (AMD EPYC, Intel Xeon).", "def2-TZVPD single points in PySCF, in four functionals in SMD water, and in ωB97M-V also in C-PCM and a vacuum, 26 runs (2 to 24 atoms): 11 to 1,802 s each on 4 vCPUs (AMD EPYC, Intel Xeon).", "relaxation of the lowest candidates by B3LYP-D4 in C-PCM water, in PySCF, 9 runs (2 to 13 atoms): 12 to 320 s each on 4 vCPUs (AMD EPYC, Intel Xeon).", "vibrations by B3LYP-D4 in C-PCM water, in PySCF, 5 runs (2 to 11 atoms): 7 to 184 s each on 4 vCPUs (AMD EPYC, Intel Xeon).", "search by a learned potential (OrbMol-v2) plus a model of solvation, 3 runs (2 to 10 atoms): 11 to 229 s each on 4 vCPUs (AMD EPYC, Intel Xeon)."]}